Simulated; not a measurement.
{"formula": "Ca3SnSe4", "space_group": "P4/mmm", "property": "band gap under pressure", "method": {"name": "r²SCAN+rVV10, from cells of slightly less and more volume with the shape and atoms relaxed, at 0 K", "program": "dft", "known_error": "In our tests of r²SCAN on nine mostly stiff crystals without moments, the gap's dE/d ln V was on average 1.0 eV from the measured one and its dE/dP 7 meV per GPa, though a soft crystal's error per GPa can be many times that."}, "notes": ["The slopes leave out spin–orbit coupling, which can change them."], "caution": "The crystal's structure or ground state is in some doubt; see the notes after the results.", "structure": {"cell": {"a": 4.193, "c": 11.908}, "sites": [["Ca", "1a", 0, 0, 0], ["Ca", "2h", 0.5, 0.5, 0.2494], ["Sn", "1b", 0, 0, 0.5], ["Se", "1c", 0.5, 0.5, 0], ["Se", "1d", 0.5, 0.5, 0.5], ["Se", "2g", 0, 0, 0.2478]], "relaxed_in": "r²SCAN+rVV10", "starting_structure": "a calculated one, made by putting other elements into a structure from the Materials Project or the Crystallography Open Database and relaxing it with the learned potential PET-OMat"}, "values": {"gap_slope_with_pressure_meV_per_GPa": -54.5, "gap_slope_with_log_volume_eV": 2.96, "least_direct_gap_slope_with_log_volume_eV": 2.97, "hydrostatic_bulk_modulus_GPa": 54.3}, "ground_state": {"method": "r²SCAN+rVV10", "program": "dft", "energy_above_hull_meV_per_atom": 22, "band_gap_eV": 0.49, "band_gap_with_spin_orbit_eV": 0.44, "magnetic_order": "none"}, "notes_on_the_results": {"notes": ["With 2% less and more volume (steps of 0.02 in ln V), and the shape and atoms relaxed, the pressure changes by +1.13 and −1.04 GPa, which is a bulk modulus of 54.3 GPa. Each 1% of volume changes a by 0.33% and c by 0.34%.", "The r²SCAN+rVV10 gap changes by −60 meV when squeezed and by +58 meV when stretched, so dE/d ln V is 2.96 eV and dE/dP is −54.5 meV per GPa.", "The gap stays direct, so the least direct gap has nearly the same slope.", "The remaining notes are on the crystal's structure and ground state.", "In r²SCAN+rVV10, a gap as narrow as this crystal's is often half the real one, or less."]}, "run_times": {"this_property": ["r²SCAN+rVV10 relaxation in a fixed cell, 5 runs (8 atoms, 196 k-points): from 7 s (1 step) to 10 s (2 steps) on 16 vCPUs (AMD EPYC), summing to 42 s.", "r²SCAN+rVV10 single point with band energies, 3 runs (8 atoms, 50 k-points): from 10 s (bands at 31 k-points) to 11 s (bands at 32 k-points) on 4 vCPUs (AMD EPYC), summing to 31 s.", "Together these used 13 vCPU-minutes."]}}